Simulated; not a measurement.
{"material": "CaHf₀.₂₅Sn₀.₇₅O₃/CaZr₀.₅Hf₀.₅O₃ on CaHf₀.₂₅Sn₀.₇₅O₃(001)", "family": "junctions of perovskite oxides", "design": {"substrate": "CaHf0.25Sn0.75O3", "face": "001", "first": "CaHf0.25Sn0.75O3", "second": "CaZr0.5Hf0.5O3"}, "junction": "CaHf₀.₂₅Sn₀.₇₅O₃/CaZr₀.₅Hf₀.₅O₃ on CaHf₀.₂₅Sn₀.₇₅O₃(001)", "structure": "perovskite", "substrate": "CaHf₀.₂₅Sn₀.₇₅O₃", "face": "(001)", "method": {"program": "dft", "version": "0.2.0 for most permittivities and relaxations of superlattices", "settings": "PAW at 520 eV. Each layer is relaxed in r²SCAN as a strained bulk crystal. Its band edges are those of a dielectric-dependent hybrid, which is PBE0 with its share of exact exchange set once to the inverse of the layer's electronic permittivity in r²SCAN. r²SCAN adds the shifts from a finer k-mesh and from spin–orbit coupling. The potentials at the atoms of an r²SCAN superlattice line up the two layers, whose middles are held while the interfaces relax, and the barriers are the mean of its two interfaces'."}, "check_against_measurements": {"summary": "The barrier for holes was compared with five measured junctions (Schafranek et al., 2011; Treske et al., 2015; Baniecki et al., 2017; Kim et al., 2019; Hoffmann et al., 2026), which are too few for a verdict. Two of the five are photoemission values that their authors think 0.3 and 0.4 eV too small, and two more junctions were left out since laboratories disagree. Its mean error was 0.58 eV in a value, more than the measured values' mean size of 0.34 eV, and 0.43 eV in a change between two junctions, which beats predicting no change (0.73 eV) only through one of the five. Two barriers calculated as 1.1 eV were measured as 0.16 and 0.30 eV, and one calculated as −0.54 eV as 0.15 eV. HSE06, which hadn't been chosen beforehand, did better on the same five, with 0.37 eV in a value and 0.16 eV in a change. The barrier for electrons did worse than predicting no change, with a mean error of 1.2 eV on six junctions, whose values were derived from valence offsets and gaps, or from tunnelling fits that their authors call underestimates (Kim et al., 2017 and 2019; Cho et al., 2021). Alloys and the gaps are unchecked.", "properties": {"barrier for holes": {"bar": "missed, with too few cases, an error in a change of 0.43 eV, against a bar of 0.35 and 0.73 for predicting no change, and an error in a value of 0.58 eV, against a bar of 0.17", "least_change_taken_as_resolved": "0.75 eV"}}, "failed": {"barrier for electrons": "an error in a change of 0.83 eV, against a bar of 0.13 and 0.27 for predicting no change"}}, "warnings": "An alloy is one small ordered cell, the interfaces are undoped, and the atoms don't vibrate. Whether a layer could be grown, or would relax its strain, separate or take another structure, is untested. Each bulk layer keeps a centre of inversion, so a ferroelectric is calculated unpolarised. The superlattice's free planes can polarise. In five junctions with a titanate, barring their moves in the plane changed the r²SCAN line-up by up to 0.05 eV. Relaxed in the DFT code's r²SCAN, eleven alloys' lattice constants lay from 0.1% below to 0.8% above the interpolated ones, so an alloy's strains can be out by that much. Two B cations in equal amounts are in rock-salt order, whose gap may be far from a random alloy's. The layers share an AO plane at one interface and a BO₂ plane at the other, and the barriers are the mean of the two. Those planes leave no charge even where the cations' valences differ, so any electron gas is left out.", "definitions": "The barrier for electrons is the second layer's conduction edge less the first's, and that for holes is the first's valence edge less the second's. Of the four methods, the last is the result, and the only one that the check against measurements speaks of. The substrate only sets the lattice in the plane. Strain is positive under tension, against a lattice that in an alloy is interpolated linearly between calculated ones.", "barriers_from_the_first_layer_into_the_second_eV": {"r²SCAN": {"electrons": 0.898, "holes": -0.146}, "HSE06": {"electrons": 1.058, "holes": -0.163}, "dielectric-dependent hybrid": {"electrons": 1.032, "holes": -0.263}, "that hybrid with spin–orbit coupling": {"electrons": 1.019, "holes": -0.279}}, "calculated_alignment": "staggered (type II)", "layers": [{"material": "CaHf₀.₂₅Sn₀.₇₅O₃", "is_an_ordered_model_of_an_alloy": true, "strains_along_the_cell_vectors_in_the_plane_percent": [0.0, 0.0], "principal_strains_in_the_plane_percent": [0.0, 0.0], "strain_along_the_growth_percent": -0.05, "mean_bonds_A": {"Hf–O": 2.073, "Sn–O": 2.064}, "mean_B_O_B_angles_degrees": {"in the plane": 147.6, "across the plane": 146.1}, "electronic_permittivity_r2scan": 3.93, "share_of_exact_exchange": 0.254, "orbitals_of_the_edges_r2scan": {"valence": {"O 2p": 0.984}, "conduction": {"O 2s": 0.245, "O 2p": 0.201, "Hf 6s": 0.029, "Sn 5s": 0.363, "Ca 3s": 0.007, "Ca 4s": 0.149}}, "gap_eV": {"r²SCAN": 3.952, "HSE06": 4.915, "dielectric-dependent hybrid": 5.686, "that hybrid with spin–orbit coupling": 5.684}, "structure_before_relaxing_A": {"symbols": ["O", "O", "O", "O", "O", "O", "O", "O", "O", "O", "O", "O", "Hf", "Sn", "Sn", "Sn", "Ca", "Ca", "Ca", "Ca"], "cell": [[5.605, 0.0, 0.0], [0.0, 5.605, 0.0], [0.0, 0.0, 7.926]], "positions": [[1.261125, 1.541375, -0.198167], [4.063625, 1.261125, 0.198167], [1.541375, 4.343875, -0.198167], [4.343875, 4.063625, 0.198167], [0.280226, 0.0, 1.9815], [2.522274, 2.8025, 1.9815], [1.261125, 1.541375, 4.161167], [4.063625, 1.261125, 3.764833], [1.541375, 4.343875, 4.161167], [4.343875, 4.063625, 3.764833], [-0.280226, 0.0, 5.9445], [3.082726, 2.8025, 5.9445], [0.0, 0.0, 0.0], [2.8025, 2.8025, 0.0], [0.0, 0.0, 3.963], [2.8025, 2.8025, 3.963], [2.8025, 0.0, 1.9815], [0.0, 2.8025, 1.9815], [2.8025, 0.0, 5.9445], [0.0, 2.8025, 5.9445]]}, "structure_after_relaxing_A": {"symbols": ["O", "O", "O", "O", "O", "O", "O", "O", "O", "O", "O", "O", "Hf", "Sn", "Sn", "Sn", "Ca", "Ca", "Ca", "Ca"], "cell": [[5.605, 0.0, 0.0], [0.0, 5.605, 0.0], [-0.011759, 0.031389, 7.921754]], "positions": [[1.11576, 1.714325, 7.507977], [3.91109, 1.126445, 0.402233], [1.682151, 4.509944, 7.51952], [4.477481, 3.922065, 0.413777], [0.550928, 0.20505, 1.993491], [2.215715, 3.019467, 1.986062], [1.119863, 1.686223, 4.395036], [3.920578, 1.149892, 3.521367], [1.672663, 4.486497, 4.400387], [4.473379, 3.950166, 3.526718], [5.042313, -0.17366, 5.928263], [3.377526, 2.616922, 5.935692], [0.0, 0.0, 0.0], [2.8025, 2.8025, 0.0], [-0.005879, 0.015695, 3.960877], [2.796621, 2.818195, 3.960877], [2.852844, -0.259702, 1.982576], [-0.071904, 2.550122, 1.995624], [2.740398, 0.291092, 5.939178], [0.060145, 3.086267, 5.92613]]}}, {"material": "CaZr₀.₅Hf₀.₅O₃", "is_an_ordered_model_of_an_alloy": true, "strains_along_the_cell_vectors_in_the_plane_percent": [-0.9, -0.9], "principal_strains_in_the_plane_percent": [-0.9, -0.9], "strain_along_the_growth_percent": 0.53, "mean_bonds_A": {"Zr–O": 2.091, "Hf–O": 2.076}, "mean_B_O_B_angles_degrees": {"in the plane": 145.7, "across the plane": 145.8}, "electronic_permittivity_r2scan": 4.18, "share_of_exact_exchange": 0.239, "orbitals_of_the_edges_r2scan": {"valence": {"O 2p": 0.984}, "conduction": {"O 2p": 0.037, "Zr 4d": 0.58, "Hf 5d": 0.383}}, "gap_eV": {"r²SCAN": 4.704, "HSE06": 5.81, "dielectric-dependent hybrid": 6.455, "that hybrid with spin–orbit coupling": 6.424}, "structure_before_relaxing_A": {"symbols": ["O", "O", "O", "O", "O", "O", "O", "O", "O", "O", "O", "O", "Zr", "Hf", "Hf", "Zr", "Ca", "Ca", "Ca", "Ca"], "cell": [[5.605, 0.0, 0.0], [0.0, 5.605, 0.0], [0.0, 0.0, 8.042591]], "positions": [[1.261125, 1.541375, -0.20106], [4.063625, 1.261125, 0.20106], [1.541375, 4.343875, -0.20106], [4.343875, 4.063625, 0.20106], [0.280257, 0.0, 2.010648], [2.522243, 2.8025, 2.010648], [1.261125, 1.541375, 4.222355], [4.063625, 1.261125, 3.820236], [1.541375, 4.343875, 4.222355], [4.343875, 4.063625, 3.820236], [-0.280257, 0.0, 6.031943], [3.082757, 2.8025, 6.031943], [0.0, 0.0, 0.0], [2.8025, 2.8025, 0.0], [0.0, 0.0, 4.021295], [2.8025, 2.8025, 4.021295], [2.8025, 0.0, 2.010648], [0.0, 2.8025, 2.010648], [2.8025, 0.0, 6.031943], [0.0, 2.8025, 6.031943]]}, "structure_after_relaxing_A": {"symbols": ["O", "O", "O", "O", "O", "O", "O", "O", "O", "O", "O", "O", "Zr", "Hf", "Hf", "Zr", "Ca", "Ca", "Ca", "Ca"], "cell": [[5.605, 0.0, 0.0], [0.0, 5.605, 0.0], [-0.004506, 0.0, 8.04104]], "positions": [[1.106304, 1.699607, 7.594757], [3.900184, 1.11062, 0.447288], [1.70031, 4.49438, 7.593752], [4.49419, 3.905393, 0.446284], [0.579048, 0.214216, 2.019687], [2.221199, 3.016716, 2.000833], [1.095431, 1.69188, 4.467808], [3.911057, 1.102893, 3.574237], [1.689437, 4.502107, 4.466804], [4.505063, 3.91312, 3.573232], [5.021446, -0.214216, 6.021353], [3.379295, 2.588284, 6.040207], [-0.0, 0.0, -0.0], [2.8025, 2.8025, 0.0], [-0.002253, 0.0, 4.02052], [2.800247, 2.8025, 4.02052], [2.860573, -0.258725, 2.009131], [-0.060326, 2.543775, 2.011389], [2.739921, 0.258725, 6.031909], [0.05582, 3.061225, 6.029651]]}}], "superlattice": {"thicknesses_A": {"CaHf₀.₂₅Sn₀.₇₅O₃": 21.8, "CaZr₀.₅Hf₀.₅O₃": 26.1}, "atoms_held": [1, 3, 6, 8, 11, 14, 17, 20, 23, 26, 29, 31, 34, 36, 39, 42, 45, 48, 51, 53, 56, 59, 63, 66, 70, 73, 76, 79, 82, 85, 89, 92, 95, 98, 102, 105, 108, 111, 115, 118], "structure_before_relaxing_A": {"symbols": ["O", "O", "O", "O", "O", "O", "O", "O", "O", "O", "O", "O", "O", "O", "O", "O", "O", "O", "O", "O", "O", "O", "O", "O", "O", "O", "O", "O", "O", "O", "O", "O", "O", "Hf", "Hf", "Hf", "Sn", "Sn", "Sn", "Sn", "Sn", "Sn", "Sn", "Sn", "Ca", "Ca", "Ca", "Ca", "Ca", "Ca", "Ca", "Ca", "Ca", "Ca", "Ca", "O", "O", "O", "O", "O", "O", "O", "O", "O", "O", "O", "O", "O", "O", "O", "O", "O", "O", "O", "O", "O", "O", "O", "O", "O", "O", "O", "O", "O", "O", "O", "O", "O", "O", "O", "O", "O", "O", "O", "Zr", "Zr", "Zr", "Hf", "Hf", "Hf", "Hf", "Hf", "Hf", "Hf", "Zr", "Zr", "Zr", "Ca", "Ca", "Ca", "Ca", "Ca", "Ca", "Ca", "Ca", "Ca", "Ca", "Ca", "Ca", "Ca"], "cell": [[5.605, 0.0, 0.0], [0.0, 5.605, 0.0], [-0.046982, 0.08632, 47.918204]], "positions": [[1.080537, 1.769256, 47.504427], [1.11576, 1.714325, 7.507977], [1.104001, 1.745714, 15.429731], [3.899331, 1.157834, 8.323987], [3.887572, 1.189223, 16.245741], [1.646928, 4.564875, 47.51597], [1.682151, 4.509944, 7.51952], [1.670392, 4.541333, 15.441274], [4.465722, 3.953454, 8.335531], [4.453963, 3.984843, 16.257285], [0.550928, 0.20505, 1.993491], [0.539169, 0.236439, 9.915245], [0.52741, 0.267828, 17.836999], [2.215715, 3.019467, 1.986062], [2.203956, 3.050856, 9.907816], [2.192197, 3.082245, 17.82957], [1.119863, 1.686223, 4.395036], [1.108104, 1.717612, 12.31679], [1.096345, 1.749001, 20.238544], [3.920578, 1.149892, 3.521367], [3.908819, 1.181281, 11.443121], [3.89706, 1.21267, 19.364875], [1.672663, 4.486497, 4.400387], [1.660904, 4.517886, 12.322141], [1.649145, 4.549275, 20.243895], [4.473379, 3.950166, 3.526718], [4.46162, 3.981555, 11.448472], [4.449861, 4.012944, 19.370226], [5.042313, 5.43134, 5.928263], [5.030554, 5.462729, 13.850017], [3.377526, 2.616922, 5.935692], [3.365767, 2.648311, 13.857446], [3.354008, 2.6797, 21.7792], [-0.0, -0.0, 0.0], [5.593241, 0.031389, 7.921754], [5.581482, 0.062778, 15.843508], [2.790741, 2.833889, 7.921754], [2.778982, 2.865278, 15.843508], [5.599121, 0.015695, 3.960877], [5.587362, 0.047084, 11.882631], [5.575603, 0.078473, 19.804385], [2.796621, 2.818195, 3.960877], [2.784862, 2.849584, 11.882631], [2.773103, 2.880973, 19.804385], [2.852844, 5.345298, 1.982576], [2.841085, 5.376687, 9.90433], [2.829326, 5.408076, 17.826084], [5.533096, 2.550122, 1.995624], [5.521337, 2.581511, 9.917378], [5.509578, 2.6129, 17.839132], [2.740398, 0.291092, 5.939178], [2.728639, 0.322481, 13.860932], [0.060145, 3.086267, 5.92613], [0.048386, 3.117656, 13.847884], [0.036627, 3.149045, 21.769638], [1.077346, 1.785927, 23.3488], [1.07284, 1.785927, 31.38984], [1.068334, 1.785927, 39.43088], [3.86672, 1.19694, 24.242371], [3.862214, 1.19694, 32.283411], [3.857708, 1.19694, 40.324451], [3.900184, 1.11062, 0.447288], [1.671352, 4.5807, 23.347795], [1.666846, 4.5807, 31.388835], [1.66234, 4.5807, 39.429875], [4.460726, 3.991713, 24.241367], [4.45622, 3.991713, 32.282407], [4.451714, 3.991713, 40.323447], [4.49419, 3.905393, 0.446284], [0.545584, 0.300536, 25.81477], [0.541078, 0.300536, 33.85581], [0.536572, 0.300536, 41.89685], [2.187735, 3.103036, 25.795916], [2.183229, 3.103036, 33.836956], [2.178723, 3.103036, 41.877996], [1.061967, 1.7782, 28.262891], [1.057461, 1.7782, 36.303931], [1.052955, 1.7782, 44.344971], [3.877593, 1.189213, 27.36932], [3.873087, 1.189213, 35.41036], [3.868581, 1.189213, 43.4514], [1.655973, 4.588427, 28.261887], [1.651467, 4.588427, 36.302927], [1.646961, 4.588427, 44.343967], [4.471599, 3.99944, 27.368315], [4.467093, 3.99944, 35.409355], [4.462587, 3.99944, 43.450395], [4.992488, 5.477104, 21.775396], [4.987982, 5.477104, 29.816436], [4.983476, 5.477104, 37.857476], [4.97897, 5.477104, 45.898516], [3.345831, 2.674604, 29.83529], [3.341325, 2.674604, 37.87633], [3.336819, 2.674604, 45.91737], [5.571536, 0.08632, 23.795083], [5.56703, 0.08632, 31.836123], [5.562524, 0.08632, 39.877163], [2.769036, 2.88882, 23.795083], [2.76453, 2.88882, 31.836123], [2.760024, 2.88882, 39.877163], [2.8025, 2.8025, -0.0], [5.569283, 0.08632, 27.815603], [5.564777, 0.08632, 35.856643], [5.560271, 0.08632, 43.897683], [2.766783, 2.88882, 27.815603], [2.762277, 2.88882, 35.856643], [2.757771, 2.88882, 43.897683], [2.827109, 5.432595, 25.804214], [2.822603, 5.432595, 33.845254], [2.818097, 5.432595, 41.886294], [5.51121, 2.630095, 25.806472], [5.506704, 2.630095, 33.847512], [5.502198, 2.630095, 41.888552], [2.710963, 0.345045, 21.785952], [2.706457, 0.345045, 29.826992], [2.701951, 0.345045, 37.868032], [2.697445, 0.345045, 45.909072], [0.022356, 3.147545, 29.824734], [0.01785, 3.147545, 37.865774], [0.013344, 3.147545, 45.906814]]}, "structure_after_relaxing_A": {"symbols": ["O", "O", "O", "O", "O", "O", "O", "O", "O", "O", "O", "O", "O", "O", "O", "O", "O", "O", "O", "O", "O", "O", "O", "O", "O", "O", "O", "O", "O", "O", "O", "O", "O", "Hf", "Hf", "Hf", "Sn", "Sn", "Sn", "Sn", "Sn", "Sn", "Sn", "Sn", "Ca", "Ca", "Ca", "Ca", "Ca", "Ca", "Ca", "Ca", "Ca", "Ca", "Ca", "O", "O", "O", "O", "O", "O", "O", "O", "O", "O", "O", "O", "O", "O", "O", "O", "O", "O", "O", "O", "O", "O", "O", "O", "O", "O", "O", "O", "O", "O", "O", "O", "O", "O", "O", "O", "O", "O", "O", "Zr", "Zr", "Zr", "Hf", "Hf", "Hf", "Hf", "Hf", "Hf", "Hf", "Zr", "Zr", "Zr", "Ca", "Ca", "Ca", "Ca", "Ca", "Ca", "Ca", "Ca", "Ca", "Ca", "Ca", "Ca", "Ca"], "cell": [[5.605, 0.0, 0.0], [0.0, 5.605, 0.0], [-0.046982, 0.08632, 47.918204]], "positions": [[1.063556, 1.761892, 47.477299], [1.11576, 1.714325, 7.507977], [1.102734, 1.744215, 15.430354], [3.899331, 1.157834, 8.323987], [3.886049, 1.185753, 16.245083], [1.63811, 4.563647, 47.475217], [1.682151, 4.509944, 7.51952], [1.670794, 4.540025, 15.443288], [4.465722, 3.953454, 8.335531], [4.453835, 3.981606, 16.257526], [0.558064, 0.203447, 1.986191], [0.539169, 0.236439, 9.915245], [0.524898, 0.264568, 17.839553], [2.238043, 3.009141, 1.990556], [2.203956, 3.050856, 9.907816], [2.191604, 3.076221, 17.830979], [1.120691, 1.687975, 4.395636], [1.108104, 1.717612, 12.31679], [1.096264, 1.739765, 20.247322], [3.926657, 1.154629, 3.524902], [3.908819, 1.181281, 11.443121], [3.892763, 1.202667, 19.363046], [1.677051, 4.492146, 4.404288], [1.660904, 4.517886, 12.322141], [1.64303, 4.53873, 20.244262], [4.47514, 3.952903, 3.522438], [4.46162, 3.981555, 11.448472], [4.4493, 4.005376, 19.370227], [5.044145, 5.431026, 5.927236], [5.030554, 5.462729, 13.850017], [3.378892, 2.618586, 5.9371], [3.365767, 2.648311, 13.857446], [3.333571, 2.682983, 21.784471], [-0.010693, -0.009644, -0.020265], [5.593241, 0.031389, 7.921754], [5.580757, 0.060571, 15.844951], [2.790741, 2.833889, 7.921754], [2.778469, 2.862482, 15.844008], [5.603775, 0.016293, 3.957239], [5.587362, 0.047084, 11.882631], [5.570834, 0.072678, 19.80918], [2.797274, 2.821351, 3.964681], [2.784862, 2.849584, 11.882631], [2.773778, 2.87316, 19.806087], [2.856606, 5.349246, 2.00328], [2.841085, 5.376687, 9.90433], [2.826632, 5.40224, 17.82406], [5.544746, 2.545144, 2.000628], [5.521337, 2.581511, 9.917378], [5.509184, 2.608868, 17.838712], [2.743127, 0.292534, 5.942531], [2.728639, 0.322481, 13.860932], [0.060919, 3.087342, 5.927128], [0.048386, 3.117656, 13.847884], [0.02597, 3.149249, 21.765419], [1.058964, 1.817941, 23.370985], [1.07284, 1.785927, 31.38984], [1.067996, 1.784518, 39.429172], [3.86943, 1.212577, 24.232098], [3.862214, 1.19694, 32.283411], [3.857802, 1.197132, 40.32465], [3.894161, 1.08645, 0.403863], [1.692295, 4.613285, 23.369324], [1.666846, 4.5807, 31.388835], [1.661215, 4.579636, 39.428097], [4.461327, 4.005683, 24.230964], [4.45622, 3.991713, 32.282407], [4.449446, 3.992035, 40.324469], [4.506745, 3.890421, 0.401676], [0.545407, 0.30739, 25.815283], [0.541078, 0.300536, 33.85581], [0.537256, 0.298812, 41.896426], [2.191416, 3.109824, 25.79321], [2.183229, 3.103036, 33.836956], [2.174064, 3.101556, 41.87564], [1.06467, 1.78094, 28.263386], [1.057461, 1.7782, 36.303931], [1.048097, 1.777384, 44.344146], [3.87743, 1.194115, 27.365956], [3.873087, 1.189213, 35.41036], [3.86937, 1.189082, 43.447507], [1.653548, 4.590474, 28.262668], [1.651467, 4.588427, 36.302927], [1.64639, 4.587144, 44.343103], [4.472303, 4.00472, 27.364321], [4.467093, 3.99944, 35.409355], [4.45725, 4.000114, 43.449123], [5.009308, 5.486446, 21.777757], [4.986961, 5.479939, 29.815929], [4.983476, 5.477104, 37.857476], [4.983536, 5.478749, 45.900384], [3.347017, 2.67742, 29.834384], [3.341325, 2.674604, 37.87633], [3.328876, 2.672295, 45.910613], [5.580485, 0.098762, 23.801019], [5.56703, 0.08632, 31.836123], [5.562304, 0.085569, 39.876983], [2.763578, 2.901781, 23.795978], [2.76453, 2.88882, 31.836123], [2.75866, 2.888062, 39.876108], [2.805712, 2.792972, -0.015075], [5.568241, 0.091688, 27.816135], [5.564777, 0.08632, 35.856643], [5.560159, 0.083501, 43.895485], [2.76852, 2.894235, 27.81491], [2.762277, 2.88882, 35.856643], [2.752266, 2.885275, 43.892525], [2.828945, 5.442124, 25.792989], [2.822603, 5.432595, 33.845254], [2.819215, 5.430547, 41.885881], [5.512126, 2.639845, 25.795895], [5.506704, 2.630095, 33.847512], [5.497255, 2.628103, 41.889439], [2.713107, 0.347107, 21.764429], [2.704838, 0.347643, 29.825992], [2.701951, 0.345045, 37.868032], [2.694776, 0.335637, 45.918254], [0.024509, 3.15003, 29.823832], [0.01785, 3.147545, 37.865774], [0.00922, 3.138854, 45.916658]]}}, "run_times": ["r²SCAN relaxation of a strained layer in the DFT code, 4 runs (20 atoms): 46 to 107 s each on 16 vCPUs (AMD EPYC, Intel Xeon).", "r²SCAN bands and permittivity of a strained layer in the DFT code, 2 runs (20 atoms): 115 to 180 s each on 16 vCPUs (AMD EPYC, Intel Xeon).", "r²SCAN, HSE06, dielectric-dependent hybrid and spin–orbit levels of a strained layer in the DFT code, 2 runs (20 atoms): 158 to 413 s each on 16 vCPUs (AMD EPYC, Intel Xeon).", "r²SCAN relaxation of the superlattice (120 atoms): 240 s on 16 vCPUs (Intel Xeon)."]}